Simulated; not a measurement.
{"formula": "MgH2", "space_group": "P4_2/mnm", "property": "relaxed structure and ground state", "method": {"name": "RPBE", "program": "dft", "in_general": "The crystal is relaxed with density functional theory in a plane-wave PAW code, using RPBE, a GGA functional, with spin. DFT starts from a learned potential's guess (PET-MAD or PET-OMat) where that lies near the starting structure, and from the starting structure too where the guess goes far. A few collinear magnetic orders are tried wherever a moment survives, and the relaxation keeps the starting symmetry unless such an order lowers it. All this is at 0 K, for perfectly ordered crystals, without zero-point energy, spin–orbit coupling, a Hubbard U or long-range dispersion forces."}, "structure": {"cell": {"a": 4.574, "c": 3.038}, "sites": [["Mg", "2a", 0, 0, 0], ["H", "4f", 0.3046, 0.3046, 0]], "relaxed_in": "RPBE", "starting_structure": "a measured one from the Crystallography Open Database", "before_relaxation": {"space_group": "P4_2/mnm", "cell": {"a": 4.517, "c": 3.021}, "sites": [["Mg", "2a", 0, 0, 0], ["H", "4f", 0.306, 0.306, 0]]}}, "values": {"volume_Å3_per_atom": 10.59, "density_g_per_cm3": 1.38, "formation_energy_eV_per_atom": -0.122, "band_gap_eV": 3.87, "least_direct_gap_eV": 4.63, "magnetic_order": "none"}, "measured": ["Measured at an unlisted temperature: a = 4.517 Å and c = 3.021 Å (Ellinger et al., Journal of the American Chemical Society 77, 2647, 1955; COD 4124639). The relaxed volume is 3.1% larger. In the measured cell, the relaxed fractional coordinates put every atom within 0.01 Å of its measured place."], "notes_on_the_results": {"notes": ["Relaxed MgH₂: space group P4_2/mnm, 6 atoms in the primitive cell, 10.59 Å³ per atom, 1.38 g/cm³", "Neighbours: Mg has 6 H (2 at 1.97 and 4 at 1.98 Å) [MgH₆ octahedron, angles 80 to 100°]. H has 3 Mg (1 at 1.97 and 2 at 1.98 Å). The shortest Mg–Mg distance is 3.04 Å.", "Formation energy: −0.122 eV per atom, from hcp Mg (space group P6_3/mmc) and H₂ molecules.", "Magnetism: no moments survive from a start with parallel spins.", "Band gap (RPBE): 3.87 eV, indirect, from a point near k = (0.17, 0.17, 0.1) to a point near k = (0.39, 0.39, 0.5). The least direct gap is 4.63 eV, at a point near k = (0.33, 0.33, 0.5). Here k is in the reciprocal axes of the conventional cell."]}, "run_times": {"this_calculation": ["RPBE single point, 2 runs (6 atoms): 1 s (588 k-points) and 2 s (144 k-points, spin-polarised) on 4 vCPUs (AMD EPYC).", "RPBE relaxation (6 atoms, 144 k-points, 6 steps): 5 s on 4 vCPUs (AMD EPYC).", "RPBE single point with band energies, 4 runs (6 atoms, 144 k-points): from 1 s (bands at 110 k-points) to 2 s (bands at 30 k-points) on 4 vCPUs (AMD EPYC), summing to 5 s.", "Together these used 52 vCPU-seconds."]}}